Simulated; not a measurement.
{"formula": "Sr3Pd3Zn", "space_group": "Cmcm", "property": "surface energy and work function", "of": {"face": "(0 0 1)", "terminations": ["Sr, with Pd at 0.32 Å beneath it as cut", "SrPd, with Sr at 2.10 Å beneath it as cut"]}, "method": {"name": "r²SCAN on a slab", "program": "dft", "known_error": "In our r²SCAN tests, work functions were 0.2 eV too low on average and up to 0.7 (37 faces of 16 crystals), and five elements' mean surface energies within 21% of measurement; compounds' are untested."}, "notes": ["The surface stress is rough: in our test on one face of a metal, it went from 0.8 to 1.9 N/m with the mesh and the thickness.", "The cut breaks 16.5 Sr–Pd (3.17 to 3.34 Å), 12.3 Sr–Sr (3.74 to 3.90 Å), 4.1 Pd–Pd (2.83 Å) and 4.1 Sr–Zn (3.61 Å) bonds per nm², for the two new faces together.", "The slab's two sides differ, so its energy and stress are their means, and any pair of numbers is in the order of the terminations.", "The slab is bare and stoichiometric. A learned potential (PET-OMat) chose its cut and starting positions, from which r²SCAN relaxed it, with its middle held. A reconstruction may have been missed, and no other thickness was tried."], "caution": "The crystal's structure or ground state is in some doubt; see the notes after the results.", "structure": {"cell": {"a": 4.373, "b": 11.117, "c": 14.421}, "sites": [["Sr", "4c", 0, 0.0061, 0.25], ["Sr", "8f", 0, 0.2848, 0.1045], ["Pd", "4c", 0, 0.7028, 0.25], ["Pd", "8f", 0, 0.4289, 0.5824], ["Zn", "4a", 0, 0, 0]], "relaxed_in": "r²SCAN", "starting_structure": "a guess, made by putting other elements into another crystal's structure, and relaxing or resizing it with learned potentials", "slab": {"atoms": 14, "thickness_A": 14.4, "surface_cell": {"a": 4.37, "b": 5.97, "gamma": 68.5}}}, "values": {"mean_surface_energy_J_per_m2": 0.72, "work_function_eV": [2.56, 2.85], "mean_tensile_surface_stress_averaged_over_directions_N_per_m": 0.9, "outer_atoms_move_out_from_slab_middle_A": [{"Sr": 0.17}, {"Sr": 0.1, "Pd": -0.25}]}, "ground_state": {"method": "r²SCAN", "program": "dft", "energy_above_hull_meV_per_atom": 0, "magnetic_order": "none"}, "notes_on_the_results": {"notes": ["Another cut of this face gives 0.74 J/m².", "The remaining notes are on the crystal's structure and ground state.", "Learned potentials relaxed some other structures of this formula and put them higher, and DFT didn't calculate them, so one may still be lower."]}, "run_times": {"this_property": ["The learned potential PET-OMat, first guess at the structure, which DFT may not use (14 atoms): 14 s on 4 vCPUs (AMD EPYC).", "The learned potential PET-OMat, screening and relaxations of candidate slabs, 3 runs (at most 112 atoms): from 31 s (1 face) to 4.8 min (14 faces) on 16 vCPUs, summing to 6.0 min.", "r²SCAN relaxation in a fixed cell, 4 runs (cell with vacuum, 4 steps): from 18 s (14 atoms, 81 k-points) to 64 s (70 atoms, 12 k-points) on 16 vCPUs (AMD EPYC), summing to 2.5 min.", "r²SCAN single point, 8 runs: from 22 s (14 atoms, 600 k-points) to 83 s (28 atoms, 350 k-points) on 16 vCPUs (AMD EPYC), summing to 5.5 min.", "Together these used 3.8 vCPU-hours.", "These runs were for 4 cuts of its faces together."]}}